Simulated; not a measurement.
{"material": "amorphous Sn₇₅Zn₂₅ oxide", "family": "amorphous oxide semiconductors", "design": {"base": "Sn", "second": "Zn", "second_percent": 25, "third": null, "third_percent": 0, "fourth": null, "fourth_percent": 0}, "nominal_atomic_percent": {"O": 63.64, "Sn": 27.27, "Zn": 9.09}, "method": "One cell of this glass, which learned potentials quenched from the melt and DFT then relaxed. One cell's values scatter about the glass's. Springs kept the hot anions from pairing. So fast a quench leaves more disorder than a real glass has, and the composition may really crystallise or unmix. VASP then calculated the cells in r²SCAN+rVV10 at one k-point, without spin. A cell counts as relaxed if no force is over 0.15 eV/Å. A learned potential proposes how the ions follow a strain or a field, and directions in which it slides are pinned. That can leave one cell's modulus a fifth too high. The moduli are Voigt's averages, an upper bound. Neighbours are counted within 1.32 times the cation's usual distance to its three nearest anions, and their means are over the cations. The mean bond length averages each kind of bond's median. The formation energy is from the elements' crystals and molecules, whose runs had their own cutoff and k-meshes, with no correction. The electrons' responses are plain r²SCAN's. ε∞ is from our DFT code, by perturbation theory on a 3×3×3 mesh, with the cells as VASP had relaxed them. The ions' part of κ is VASP's, with Born charges from a finite field at one k-point. The spectrum is VASP's, of independent electrons on a 3×3×3 mesh, with the empty bands raised by HSE06's shift. Tauc's line is fitted where α is 30,000 to 200,000 per cm, and no gap is given where it ends well below the cells' lowest transitions. The index is at 633 nm, from our DFT code's ε∞, with that spectrum's dispersion.", "check_against_measurements": {"summary": "Against measurements on dense films and bulk glasses of oxides and oxynitrides, this method's mean error, and its root-mean-square error in a change, were: density 1% low and 5% (45 cases); Young's modulus 18% low and 21% (29 cases); index 1% high and 3% (34 cases); dielectric constant κ 3% low and 37% (76 cases); Tauc gap 13% low and 23% (31 cases, and 1 with no value). Over amorphous materials of all sorts, they were 1% high and 2% for 50 bond lengths, and 1% high and 13% for 53 coordination numbers. No formation energy or thermal conductivity was compared. Those cases had ε∞ from VASP's finite field at one k-point, so the index and κ with our DFT code's ε∞ haven't been compared with measurements.", "properties": {"density": {"bar": "met", "least_change_taken_as_resolved": "12%"}, "Young's modulus": {"bar": "missed, with an error in a change of 21% (23% among films), against a bar of 11% and 64% for predicting no change", "least_change_taken_as_resolved": "26%"}, "refractive index": {"bar": "missed, with an error in a change of 4.1% among films, against a bar of 3.5% and 19% for predicting no change", "least_change_taken_as_resolved": "7%"}, "dielectric constant κ": {"bar": "missed, with an error in a change of 37% (45% among films), against a bar of 15% and 90% for predicting no change", "least_change_taken_as_resolved": "57%"}, "mean bond length": {"bar": "missed, with an error in a change of 2.7% among films, against a bar of 2% and 22% for predicting no change", "least_change_taken_as_resolved": "4%"}, "mean coordination number": {"bar": "missed, with an error in a change of 13% (15% among films), against a bar of 10% and 69% for predicting no change", "least_change_taken_as_resolved": "17%"}}}, "atoms_in_the_cell": {"O": 63, "Sn": 27, "Zn": 9}, "density_g_per_cm3": 6.426, "youngs_modulus_gpa": 118.944, "mean_coordination": 5.556, "mean_bond_length_angstrom": 2.047, "formation_energy_ev_per_atom": -1.705, "static_dielectric_constant": 17.995, "refractive_index": 2.159, "bulk_modulus_gpa": 123.075, "shear_modulus_gpa": 44.418, "electronic_dielectric_constant": 4.376, "hse06_gap_between_levels_at_gamma_ev": 1.887, "failures": [], "structure_from_the_learned_potential": {"cubic_cell_side_angstrom": 10.761, "positions_angstrom": {"O": [[0.296, 3.284, 7.171], [8.211, 4.685, 4.39], [1.063, 8.521, 0.42], [6.729, 8.256, 7.294], [3.926, 9.85, 3.382], [4.313, 7.651, 1.138], [5.715, 2.351, 6.721], [2.666, 9.349, 6.147], [3.266, 2.813, 0.799], [4.653, 4.272, 8.675], [10.167, 1.821, 10.727], [6.423, 2.416, 4.167], [6.492, 9.026, 10.334], [9.63, 7.941, 2.733], [4.397, 7.049, 6.477], [9.386, 9.311, 8.704], [10.101, 10.456, 3.607], [8.326, 10.054, 5.831], [7.469, 1.138, 10.756], [8.728, 2.335, 2.375], [1.697, 5.569, 0.024], [6.559, 6.513, 9.688], [1.681, 5.831, 7.823], [7.679, 7.683, 4.853], [9.25, 4.811, 1.694], [7.13, 4.082, 10.398], [2.28, 3.31, 8.938], [9.349, 9.849, 0.641], [10.342, 8.253, 5.5], [3.611, 4.841, 3.149], [1.454, 8.681, 8.338], [5.467, 10.34, 5.599], [5.199, 7.352, 3.888], [4.403, 9.812, 8.626], [9.689, 1.492, 8.306], [3.66, 2.085, 3.709], [1.86, 0.609, 4.544], [9.318, 6.862, 10.369], [7.504, 4.513, 7.485], [9.357, 6.665, 7.678], [6.261, 4.996, 2.261], [7.177, 0.177, 8.404], [0.77, 3.351, 2.298], [1.17, 6.242, 2.26], [1.466, 0.425, 1.736], [6.942, 7.548, 1.883], [4.302, 5.05, 0.284], [9.753, 4.209, 9.759], [10.605, 2.354, 4.551], [3.704, 7.139, 9.018], [4.544, 10.572, 0.759], [1.361, 8.703, 3.413], [6.97, 10.116, 2.887], [3.257, 1.137, 6.802], [0.471, 0.047, 6.756], [3.165, 4.188, 6.054], [1.785, 0.719, 9.52], [8.231, 1.97, 6.001], [4.665, 1.706, 9.43], [2.073, 6.714, 5.234], [5.791, 2.434, 1.52], [5.716, 4.942, 4.922], [0.021, 5.154, 4.656]], "Sn": [[0.221, 9.589, 1.87], [8.685, 3.155, 0.563], [5.181, 3.288, 10.551], [0.335, 2.757, 9.137], [2.944, 5.246, 9.318], [5.808, 0.125, 9.921], [0.405, 6.953, 3.93], [9.006, 0.265, 9.739], [8.764, 8.384, 6.994], [2.867, 0.922, 0.461], [5.028, 3.393, 3.113], [3.874, 5.807, 4.906], [2.539, 7.49, 7.148], [5.772, 6.259, 0.779], [9.857, 3.805, 3.383], [6.848, 0.623, 6.536], [0.867, 9.792, 5.049], [6.975, 6.178, 3.714], [7.076, 3.657, 5.786], [8.328, 5.507, 8.961], [5.479, 8.032, 8.806], [8.53, 9.244, 3.882], [10.19, 1.709, 6.336], [5.266, 9.01, 2.303], [3.808, 0.436, 4.81], [2.387, 10.433, 7.931], [3.883, 2.898, 7.459]], "Zn": [[5.643, 8.348, 5.6], [10.582, 5.867, 0.761], [1.463, 1.888, 3.23], [2.385, 7.283, 1.064], [8.219, 8.247, 0.45], [2.213, 4.462, 1.736], [1.174, 4.714, 6.222], [10.751, 8.136, 9.558], [7.136, 1.319, 2.592]]}}, "structure_relaxed_by_dft": {"cubic_cell_side_angstrom": 10.746, "positions_angstrom": {"O": [[0.308, 3.268, 7.169], [8.202, 4.672, 4.386], [1.059, 8.52, 0.404], [6.728, 8.25, 7.281], [3.92, 9.844, 3.383], [4.303, 7.636, 1.141], [5.708, 2.352, 6.725], [2.671, 9.332, 6.134], [3.262, 2.817, 0.803], [4.653, 4.272, 8.661], [10.149, 1.812, 10.72], [6.399, 2.402, 4.169], [6.478, 8.996, 10.312], [9.608, 7.921, 2.731], [4.394, 7.041, 6.489], [9.37, 9.295, 8.685], [10.089, 10.444, 3.6], [8.324, 10.047, 5.814], [7.446, 1.122, 0.006], [8.705, 2.329, 2.384], [1.685, 5.568, 0.017], [6.539, 6.485, 9.659], [1.675, 5.815, 7.807], [7.684, 7.669, 4.853], [9.212, 4.815, 1.7], [7.124, 4.066, 10.379], [2.284, 3.302, 8.93], [9.333, 9.839, 0.645], [10.346, 8.235, 5.503], [3.605, 4.843, 3.146], [1.443, 8.663, 8.325], [5.457, 10.328, 5.602], [5.194, 7.341, 3.888], [4.386, 9.794, 8.613], [9.671, 1.484, 8.297], [3.649, 2.091, 3.703], [1.859, 0.61, 4.537], [9.293, 6.845, 10.357], [7.506, 4.499, 7.477], [9.349, 6.647, 7.66], [6.251, 4.993, 2.259], [7.16, 0.181, 8.391], [0.755, 3.359, 2.274], [1.17, 6.239, 2.251], [1.47, 0.43, 1.728], [6.93, 7.544, 1.883], [4.294, 5.043, 0.288], [9.752, 4.206, 9.748], [10.594, 2.356, 4.549], [3.687, 7.132, 9.02], [4.539, 10.545, 0.765], [1.366, 8.693, 3.395], [6.952, 10.095, 2.882], [3.249, 1.138, 6.799], [0.476, 0.042, 6.754], [3.169, 4.188, 6.043], [1.772, 0.724, 9.504], [8.225, 1.976, 5.994], [4.646, 1.693, 9.427], [2.077, 6.711, 5.217], [5.783, 2.432, 1.514], [5.717, 4.946, 4.927], [0.013, 5.152, 4.653]], "Sn": [[0.227, 9.586, 1.86], [8.672, 3.15, 0.574], [5.18, 3.287, 10.526], [0.337, 2.749, 9.133], [2.939, 5.24, 9.304], [5.796, 0.112, 9.906], [0.409, 6.947, 3.921], [8.983, 0.258, 9.724], [8.757, 8.367, 6.972], [2.871, 0.927, 0.456], [5.021, 3.394, 3.105], [3.877, 5.806, 4.901], [2.523, 7.476, 7.134], [5.767, 6.255, 0.774], [9.842, 3.795, 3.378], [6.846, 0.627, 6.522], [0.874, 9.775, 5.039], [6.977, 6.17, 3.71], [7.065, 3.65, 5.78], [8.323, 5.498, 8.952], [5.465, 8.009, 8.776], [8.515, 9.237, 3.869], [10.181, 1.701, 6.328], [5.247, 9.0, 2.296], [3.803, 0.446, 4.811], [2.38, 10.414, 7.92], [3.875, 2.898, 7.447]], "Zn": [[5.63, 8.344, 5.594], [10.564, 5.849, 0.758], [1.476, 1.903, 3.217], [2.381, 7.279, 1.034], [8.217, 8.232, 0.463], [2.214, 4.463, 1.73], [1.161, 4.698, 6.2], [10.724, 8.102, 9.537], [7.114, 1.304, 2.583]]}}, "run_times": ["r²SCAN response to a field in our DFT code, 4 runs (99 atoms): 29 to 31 s each on one H100."]}